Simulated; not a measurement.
{"formula": "BaAg2SiSe2S2", "space_group": "C2", "property": "effective masses", "method": {"name": "r²SCAN+rVV10 without spin–orbit coupling or phonons, as the bare bands' conductivity masses, averaged over each edge's carriers at 300 K", "program": "The DFT code and BoltzTraP2 26.3.1", "known_error": "In our tests against HSE06 with spin–orbit coupling, r²SCAN's mean masses were 8% off for the electrons of 12 semiconductors and 13% off for the holes of nine, which were mostly too light."}, "notes": ["A carrier's mass is the harmonic mean over directions.", "The distance to the next band is the least at one k-point, among the states within 0.1 eV of the edge.", "Coordinates of k are in the reciprocal axes of the conventional cell.", "The remaining notes are on the crystal's structure and ground state.", "r²SCAN+rVV10 puts Cu's and Ag's filled d levels too high, so such a compound's gap is typically 0.6 to 1.1 eV too narrow, and can close."], "structure": {"cell": {"a": 10.549, "b": 6.901, "c": 6.897, "beta": 129.69}, "sites": [["Ag", "4c", 0.25, 0, 0.263], ["Ba", "2a", 0, 0.5141, 0], ["Si", "2b", 0, 0.9881, 0.5], ["Se", "4c", 0.1486, 0.1872, 0.8414], ["S", "4c", 0.1537, 0.8131, 0.4725]], "relaxed_in": "r²SCAN+rVV10", "starting_structure": "a calculated one from the Open Quantum Materials Database"}, "values": {"electron_mass_mₑ": 0.22, "electron_masses_by_direction_mₑ": {"at 7° from c": 0.19, "along b": 0.2, "at 7° from the normal to the bc plane": 0.32}, "electron_density_of_states_mass_mₑ": 0.22, "effective_density_of_conduction_states_at_300_K_per_cm3": 2.7e+18, "conduction_bottom_at": "Γ", "distance_to_the_next_conduction_band_eV": 1.72, "hole_mass_mₑ": 0.48, "hole_masses_by_direction_mₑ": {"at 13° from the normal to the bc plane": 0.71, "across that direction": 0.42}, "hole_density_of_states_mass_mₑ": 0.48, "effective_density_of_valence_states_at_300_K_per_cm3": 8.5e+18, "valence_top_at": "zone-boundary point k = (1, 0, 0)", "distance_to_the_next_valence_band_eV": 1.34}, "ground_state": {"method": "r²SCAN+rVV10", "program": "dft", "energy_above_hull_meV_per_atom": 13, "magnetic_order": "none"}, "run_times": {"this_property": ["r²SCAN+rVV10 single point with band energies, 5 runs (8 atoms, 60 k-points): from 10 s (bands at 88 k-points) to 31 s (bands at 320 k-points) on 16 vCPUs (AMD EPYC), summing to 95 s.", "BoltzTraP2, band interpolation and Boltzmann transport (8 atoms, 2 bands, 536 irreducible k-points): 5 s on 4 vCPUs (AMD EPYC).", "Together these used 26 vCPU-minutes."]}}